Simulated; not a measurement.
{"material": "amorphous Ti₀.₉Zr₀.₁O₂ on GaSb", "family": "amorphous insulators on silicon, germanium and other cubic channels", "design": {"channel": "GaSb", "host": "Ti", "guest": "Zr", "share": 0.1, "nitrogen": 0}, "what": "one cell of amorphous Ti₀.₉Zr₀.₁O₂", "formula": "Ti31Zr3O68", "method": "Quenched from the melt with the learned potential PET-MAD, which also gave the vibrations, and relaxed with its cell in r²SCAN (our DFT code). The gap with vibrations is from one snapshot, so its difference from the gap at rest is noisy. A gap is at Γ. It passes over one filled level for every 20 anions, and up to as many empty ones that are spread over fewer than ten atoms. Our DFT code is version 0.2.0, and VASP is version 6.6.1, in our patched build r10. PET-MAD gives forces in two ways, as the gradient of its energy and by a quicker direct prediction, which needn't agree with it. This cell was quenched with the gradient, and the glasses in the method's own check against measurements with the direct forces. The optical permittivity is from r²SCAN in VASP.", "check_against_measurements": {"summary": "This method failed its check, against internal photoemission from one group on 12 channels and photoemission from seven groups on silicon. Between channels, a change in the insulator's conduction edge over the channel's valence edge was 0.68 eV off (root mean square), where 0.5 was allowed and predicting no change gives 0.70. A change of insulator was 0.69 eV off for electrons, against 0.64, and 0.87 for holes, against 0.92. Without silica, both were about twice as far off as predicting no change. Against internal photoemission, the conduction edges of insulators other than silica lay 0.5 eV too low on silicon, on average, and 0.5 eV too high on germanium. Barriers for holes were 0.7 eV too high on average, and Al₂O₃'s and HfO₂'s on silicon 0.9 to 2.3 eV too high. Nine of the alloy channels weren't compared, SiGe among them. The channel's gap, which the barrier for electrons subtracts, is unchecked, as are the density, the permittivity and the bonds.", "properties": {}}, "caveats": ["By our own rule, a cell is partly crystallised if its cations' strongest Bragg peak is over half a perfect crystal's. Glassy ones have 0.15 to 0.4 of it, and some lie between.", "The hybrid's gaps of these glasses can miss those of real films by about 2 eV either way. Silica's is 9.9 eV against a measured 8.9 (Afanas'ev and Stesmans, 2000)."], "quench_ps": 14.4, "partly_crystallised": false, "density_g_cm3": 3.406, "optical_permittivity_zz": 4.489, "gap_ev": {"r2scan": 3.396, "hse06": 4.593, "dielectric_dependent_pbe0": 5.098, "dielectric_dependent_pbe0_with_vibrations": 4.671}, "cations": {"Ti": {"anions_around": 5.129, "median_bond_angstrom": 1.9}, "Zr": {"anions_around": 5.667, "median_bond_angstrom": 2.117}}, "largest_force_left_ev_angstrom": 0.059, "structure_from_learned_potential": {"lattice_angstrom": [[11.178, 0.0, 0.0], [0.0, 11.178, 0.0], [0.0, 0.0, 11.178]], "sites_fractional": [["O", 0.4189, 0.5993, 0.5123], ["Ti", 0.0033, 0.1389, 0.6939], ["Ti", 0.5246, 0.0929, 0.4576], ["Ti", 0.9375, 0.6507, 0.3962], ["O", 0.9881, 0.5619, 0.2581], ["O", 0.9728, 0.1132, 0.5167], ["O", 0.1489, 0.9266, 0.5167], ["Ti", 0.5568, 0.0192, 0.7603], ["Ti", 0.6865, 0.6953, 0.2133], ["Zr", 0.7309, 0.7383, 0.8495], ["O", 0.9594, 0.7421, 0.0947], ["O", 0.1439, 0.3642, 0.3824], ["Ti", 0.153, 0.8668, 0.6782], ["Ti", 0.2154, 0.4505, 0.9841], ["O", 0.3047, 0.7949, 0.38], ["O", 0.8009, 0.9433, 0.5121], ["O", 0.9859, 0.1822, 0.2915], ["O", 0.4757, 0.9414, 0.8733], ["Ti", 0.2729, 0.6694, 0.4747], ["O", 0.5093, 0.387, 0.751], ["Ti", 0.7193, 0.4442, 0.0501], ["Ti", 0.9622, 0.9476, 0.5117], ["O", 0.6099, 0.7549, 0.5003], ["O", 0.2873, 0.3819, 0.5804], ["O", 0.1938, 0.1617, 0.1431], ["O", 0.6307, 0.1356, 0.3447], ["O", 0.281, 0.5007, 0.8145], ["O", 0.7681, 0.3503, 0.9157], ["O", 0.278, 0.2737, 0.7714], ["Ti", 0.7333, 0.2731, 0.7665], ["O", 0.7462, 0.0852, 0.1101], ["O", 0.9933, 0.9578, 0.6736], ["Ti", 0.4104, 0.293, 0.6678], ["O", 0.5767, 0.6496, 0.8453], ["O", 0.2388, 0.728, 0.6277], ["O", 0.0679, 0.2842, 0.6236], ["O", 0.3128, 0.7338, 0.8645], ["Ti", 0.3395, 0.875, 0.9458], ["O", 0.1169, 0.6002, 0.9518], ["O", 0.1762, 0.8873, 0.0037], ["O", 0.5056, 0.1661, 0.1187], ["O", 0.6523, 0.1419, 0.8098], ["Ti", 0.168, 0.3897, 0.7028], ["O", 0.3545, 0.2802, 0.2667], ["O", 0.4449, 0.2345, 0.5054], ["O", 0.3022, 0.5537, 0.3171], ["Ti", 0.2816, 0.1082, 0.819], ["O", 0.8258, 0.4507, 0.7023], ["O", 0.065, 0.7587, 0.7668], ["Ti", 0.0432, 0.1212, 0.1558], ["O", 0.2106, 0.1438, 0.4277], ["O", 0.9112, 0.4621, 0.0405], ["Ti", 0.5587, 0.6159, 0.4395], ["O", 0.3281, 0.3334, 0.0051], ["O", 0.8914, 0.2162, 0.7872], ["O", 0.5769, 0.9969, 0.5828], ["O", 0.9656, 0.8064, 0.4168], ["O", 0.7755, 0.871, 0.9583], ["O", 0.116, 0.6106, 0.4345], ["Ti", 0.9412, 0.3268, 0.9386], ["O", 0.97, 0.9706, 0.1273], ["O", 0.1584, 0.9506, 0.2548], ["O", 0.8676, 0.6207, 0.8566], ["O", 0.7167, 0.8525, 0.2027], ["O", 0.7782, 0.6469, 0.332], ["Ti", 0.2958, 0.2762, 0.4132], ["Ti", 0.1475, 0.5084, 0.3015], ["Ti", 0.6988, 0.851, 0.5926], ["Ti", 0.0101, 0.5905, 0.0878], ["O", 0.7044, 0.3407, 0.1726], ["O", 0.8, 0.7308, 0.6721], ["Ti", 0.6474, 0.1856, 0.1888], ["Zr", 0.3549, 0.67, 0.1759], ["O", 0.3551, 0.5612, 0.0356], ["Ti", 0.3476, 0.2105, 0.1067], ["O", 0.4256, 0.1269, 0.7186], ["Ti", 0.7833, 0.4191, 0.5413], ["O", 0.1732, 0.6988, 0.1749], ["O", 0.891, 0.5697, 0.5284], ["Ti", 0.248, 0.9611, 0.3864], ["O", 0.1438, 0.4609, 0.1308], ["O", 0.4061, 0.0147, 0.3857], ["Ti", 0.0195, 0.2525, 0.4323], ["O", 0.3975, 0.8187, 0.0859], ["O", 0.6487, 0.4888, 0.4831], ["O", 0.5306, 0.6519, 0.2699], ["O", 0.9686, 0.2121, 0.0402], ["O", 0.3218, 0.0863, 0.9683], ["O", 0.0922, 0.3704, 0.8826], ["Ti", 0.1833, 0.6496, 0.8073], ["O", 0.2588, 0.9471, 0.7688], ["O", 0.7132, 0.28, 0.6068], ["O", 0.5691, 0.4408, 0.9955], ["Ti", 0.8068, 0.9364, 0.0976], ["Ti", 0.9127, 0.5942, 0.7052], ["Ti", 0.0978, 0.8441, 0.1306], ["O", 0.6623, 0.8848, 0.7506], ["O", 0.8914, 0.3447, 0.442], ["O", 0.7175, 0.6131, 0.0779], ["O", 0.1132, 0.1207, 0.8014], ["O", 0.0782, 0.5339, 0.7024], ["Zr", 0.4659, 0.5213, 0.8804]]}, "structure_after_r2scan": {"lattice_angstrom": [[11.037, -0.16, -0.118], [-0.16, 11.254, -0.233], [-0.118, -0.233, 11.178]], "sites_fractional": [["O", 0.4132, 0.5886, 0.5063], ["Ti", 0.9954, 0.1396, 0.691], ["Ti", 0.5379, 0.0949, 0.4584], ["Ti", 0.9393, 0.6458, 0.3965], ["O", 0.9869, 0.5583, 0.2562], ["O", 0.9679, 0.1082, 0.5126], ["O", 0.156, 0.9264, 0.5201], ["Ti", 0.5554, 0.0182, 0.7582], ["Ti", 0.6876, 0.6989, 0.2194], ["Zr", 0.7279, 0.7413, 0.8463], ["O", 0.9569, 0.7452, 0.0958], ["O", 0.1471, 0.357, 0.3871], ["Ti", 0.148, 0.8595, 0.6732], ["Ti", 0.2174, 0.4526, 0.9872], ["O", 0.31, 0.7907, 0.3764], ["O", 0.7998, 0.9284, 0.4983], ["O", 0.9783, 0.1855, 0.2886], ["O", 0.473, 0.9458, 0.8727], ["Ti", 0.2741, 0.6694, 0.4713], ["O", 0.5265, 0.373, 0.7599], ["Ti", 0.7263, 0.4453, 0.0557], ["Ti", 0.9624, 0.9429, 0.505], ["O", 0.5992, 0.7509, 0.5075], ["O", 0.2957, 0.3705, 0.5865], ["O", 0.1861, 0.1622, 0.1434], ["O", 0.6407, 0.145, 0.347], ["O", 0.2861, 0.5005, 0.8147], ["O", 0.7631, 0.357, 0.9121], ["O", 0.2837, 0.2716, 0.7773], ["Ti", 0.7181, 0.2853, 0.758], ["O", 0.7478, 0.0878, 0.1147], ["O", 0.9888, 0.9521, 0.6673], ["Ti", 0.4143, 0.2818, 0.6727], ["O", 0.576, 0.6437, 0.8509], ["O", 0.2428, 0.7301, 0.6242], ["O", 0.0703, 0.2765, 0.6224], ["O", 0.3094, 0.7394, 0.8637], ["Ti", 0.3392, 0.8805, 0.9496], ["O", 0.1176, 0.6, 0.949], ["O", 0.174, 0.8917, 0.002], ["O", 0.5065, 0.1743, 0.1225], ["O", 0.6479, 0.1481, 0.8035], ["Ti", 0.1724, 0.3867, 0.7066], ["O", 0.356, 0.2811, 0.2716], ["O", 0.4503, 0.2278, 0.5094], ["O", 0.2959, 0.5563, 0.3076], ["Ti", 0.2769, 0.1072, 0.8201], ["O", 0.8201, 0.4557, 0.6996], ["O", 0.0551, 0.7406, 0.7499], ["Ti", 0.0298, 0.1359, 0.1457], ["O", 0.2156, 0.1366, 0.4273], ["O", 0.9149, 0.4686, 0.0329], ["Ti", 0.5547, 0.6102, 0.4367], ["O", 0.3267, 0.3353, 0.012], ["O", 0.8839, 0.2257, 0.777], ["O", 0.5852, 0.9989, 0.5827], ["O", 0.9769, 0.8006, 0.412], ["O", 0.7706, 0.8709, 0.9651], ["O", 0.1171, 0.602, 0.4365], ["Ti", 0.9377, 0.3332, 0.9273], ["O", 0.9717, 0.9773, 0.1277], ["O", 0.1679, 0.9425, 0.2593], ["O", 0.8643, 0.6273, 0.8546], ["O", 0.7223, 0.8563, 0.2137], ["O", 0.7754, 0.6483, 0.3391], ["Ti", 0.3003, 0.2708, 0.418], ["Ti", 0.1444, 0.4958, 0.3031], ["Ti", 0.698, 0.8511, 0.5923], ["Ti", 0.0154, 0.5993, 0.0901], ["O", 0.7182, 0.344, 0.1766], ["O", 0.7988, 0.7348, 0.6718], ["Ti", 0.6524, 0.1926, 0.1925], ["Zr", 0.3532, 0.6813, 0.1795], ["O", 0.3565, 0.5669, 0.0366], ["Ti", 0.3452, 0.213, 0.1089], ["O", 0.4166, 0.1161, 0.7148], ["Ti", 0.7806, 0.4204, 0.542], ["O", 0.1689, 0.7039, 0.1651], ["O", 0.8928, 0.5732, 0.5308], ["Ti", 0.2563, 0.9602, 0.391], ["O", 0.1427, 0.4604, 0.1293], ["O", 0.4183, 0.0119, 0.3828], ["Ti", 0.0165, 0.2499, 0.4359], ["O", 0.3995, 0.8249, 0.0881], ["O", 0.6457, 0.4885, 0.4792], ["O", 0.5288, 0.6542, 0.2705], ["O", 0.9587, 0.2219, 0.0297], ["O", 0.3207, 0.0899, 0.9703], ["O", 0.0953, 0.3708, 0.878], ["Ti", 0.1844, 0.6439, 0.8076], ["O", 0.2469, 0.9444, 0.7735], ["O", 0.704, 0.2799, 0.5968], ["O", 0.5692, 0.4382, 0.0088], ["Ti", 0.8041, 0.9398, 0.1055], ["Ti", 0.9183, 0.6085, 0.7057], ["Ti", 0.0975, 0.8506, 0.1286], ["O", 0.6607, 0.8865, 0.7517], ["O", 0.894, 0.3453, 0.4476], ["O", 0.7234, 0.6125, 0.0877], ["O", 0.1069, 0.1235, 0.8006], ["O", 0.0816, 0.5234, 0.7001], ["Zr", 0.4719, 0.5108, 0.8884]]}, "run_times": ["r²SCAN and HSE06 on the channel's crystal in our DFT code (8 atoms): 64 s on 16 vCPUs (AMD EPYC).", "melt and quench of the insulator on the channel with PET-MAD, 10 runs (256 atoms): 940 to 3,460 s each on 16 vCPUs (AMD EPYC, Intel Xeon).", "r²SCAN relaxation of the stack in our DFT code, 10 runs (256 atoms): 298 to 806 s each on 16 vCPUs (AMD EPYC, Intel Xeon).", "melt, quench and vibrations of the glass with PET-MAD, on its energy's gradient, 6 runs (102 atoms): 3,658 to 3,861 s each on 4 vCPUs (AMD EPYC).", "r²SCAN relaxation of the glass in our DFT code, 6 runs (102 atoms): 208 to 464 s each on 16 vCPUs (AMD EPYC, Intel Xeon).", "levels of the glass in our DFT code, once with HSE06 and twice with dielectric-dependent PBE0, 6 runs (102 atoms): 257 to 1,268 s each on 16 vCPUs (AMD EPYC, Intel Xeon)."]}